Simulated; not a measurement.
{"formula": "Ca2RuOsO6", "space_group": "P2_1/m", "property": "relaxed structure and formation energy", "method": {"name": "r²SCAN", "program": "dft", "known_error": "On oxides and halides in our tests, it missed measured formation enthalpies by 0.07 eV per atom and volumes by 1% on average. Its competing phases and elements may have used any of our builds. Put on one zero, their energies agreed within 0.13 meV per atom in nine of ten, but about one magnetic run in fifty ended in another state."}, "notes": ["A learned potential took the relaxation's first steps, and DFT finished it. No distortion of lower symmetry was looked for, except any that an order of spins or orbitals brings, so the crystal may be unstable against one.", "The values with spin–orbit coupling rest on a further run, with no atom moved and the spins started along c. All the others leave it out.", "The hull is built from a list of measured and predicted phases of these elements, in the same method. Most of those were relaxed by a learned potential and then loosely by DFT, which in a few left the potential's cell as it was.", "In our tests the cohesive energies of 22 transition metals missed by 0.4 eV per atom on average, and a compound carries its elements' errors in proportion.", "The states at the Fermi level are averaged over about 0.1 eV.", "A label such as Ca1 counts that element's sites, in the structure's order.", "The formation energy is relative to fcc Ca, hcp Ru, hcp Os and O₂ molecules.", "Our list of phases has no other structure of this formula, so none was compared.", "Without a U, r²SCAN can turn an insulating oxide or halide with moments into a metal.", "The magnetic orders were compared without spin–orbit coupling, which is strong on Ru and Os, and can change which is lowest.", "r²SCAN can give a metal moments that are too large, or that the real one lacks, and can choose the wrong order."], "structure": {"cell": {"a": 5.355, "b": 7.647, "c": 5.6, "beta": 90}, "sites": [["Ca", "2e", 0.0172, 0.25, 0.5653], ["Ca", "2e", 0.4835, 0.25, 0.0585], ["Ru", "2a", 0, 0, 0], ["Os", "2d", 0.5, 0, 0.5], ["O", "2e", 0.5995, 0.25, 0.4703], ["O", "2e", 0.9071, 0.25, 0.9745], ["O", "4f", 0.2, 0.0487, 0.3058], ["O", "4f", 0.3103, 0.0496, 0.794]], "relaxed_in": "r²SCAN", "before_relaxation": {"source": "a calculated one from the Open Quantum Materials Database", "space_group": "P2_1/m", "cell": {"a": 5.348, "b": 7.648, "c": 5.593, "beta": 90.48}, "sites": [["Ca", "2e", 0.0182, 0.25, 0.5653], ["Ca", "2e", 0.4829, 0.25, 0.0577], ["Ru", "2a", 0, 0, 0], ["Os", "2d", 0.5, 0, 0.5], ["O", "2e", 0.604, 0.25, 0.4678], ["O", "2e", 0.892, 0.25, 0.9637], ["O", "4f", 0.1982, 0.0523, 0.3035], ["O", "4f", 0.309, 0.051, 0.7956]]}}, "values": {"formation_energy_eV_per_atom": -2.039, "energy_above_hull_meV_per_atom": 23, "cohesive_energy_eV_per_atom": 5.6, "band_gap_eV": 0.0, "states_at_fermi_level_per_eV_per_atom": 0.11, "unenhanced_sommerfeld_coefficient_mJ_per_K2_per_mol_of_atoms": 0.27, "density_g_per_cm3": 6.77, "volume_Å3_per_atom": 11.46, "magnetic_order": "ferromagnetic", "kind_of_order_is_decided_in_this_method": true, "net_moment_μB_per_formula_unit": 4.0, "formation_energy_with_spin_orbit_eV_per_atom": -2.043, "band_gap_with_spin_orbit_eV": 0.0, "states_at_fermi_level_with_spin_orbit_per_eV_per_atom": 0.16, "dimensions_of_bonding": 3, "is_polar": false, "nearest_neighbours_Å": {"Os–O": 1.97, "Ru–O": 1.98, "Ca–O": 2.3}, "neighbours": {"Ca1 and Ca2": "8 O at 2.30 to 2.67 Å [1 more O at 3.12 to 3.16 Å]", "Ru": "6 O (2 at 1.98, 2 at 2.05 and 2 at 2.06 Å) [RuO₆ octahedron]", "Os": "6 O (2 at 1.97, 2 at 1.98 and 2 at 1.99 Å) [OsO₆ octahedron]", "O1": "2 Os at 1.99 Å (147° apart) and 2 Ca at 2.30 and 2.39 Å", "O2": "2 Ru at 1.98 Å (150° apart) and 2 Ca at 2.32 and 2.37 Å", "O3 and O4": "1 Os at 1.97 to 1.98 Å, 1 Ru at 2.05 to 2.06 Å (Os–O–Ru 148°) and 3 Ca at 2.32 to 2.67 Å"}, "shortest_distances_of_other_pairs_Å": {"Ca–Ru": 3.1, "Ca–Os": 3.13, "Ca–Ca": 3.72, "Ru–Ru": 3.82, "Os–Os": 3.82, "Ru–Os": 3.87}, "lowest_mixture_of_other_formulas": [{"formula": "CaRuO3", "space_group": "Pnma", "share_of_atoms": 0.5, "formation_energy_eV_per_atom": -2.075, "structure_is_from": "the Materials Project"}, {"formula": "Ca2Os2O7", "space_group": "Ima2", "share_of_atoms": 0.33, "formation_energy_eV_per_atom": -2.02, "structure_is_from": "the Materials Project"}, {"formula": "Ca4Os2O9", "space_group": "P2_1/c", "share_of_atoms": 0.15, "formation_energy_eV_per_atom": -2.38, "structure_is_by_analogy": true}, {"formula": "Os", "share_of_atoms": 0.02}], "energy_above_that_mixture_meV_per_atom": 23}, "notes_on_the_results": {"notes": ["Through its 8 O, Ca1 shares faces with 2 Ru, edges with 4 Ca and 4 Os, and corners with 6 Ca and 2 Ru. Through its 8 O, Ca2 shares faces with 2 Os, edges with 4 Ca and 4 Ru, and corners with 6 Ca and 2 Os. Through its 6 O, Ru shares faces with 2 Ca, edges with 4 Ca, and corners with 2 Ca, 2 Ru (Ru–O–Ru 150°) and 4 Os. Through its 6 O, Os shares faces with 2 Ca, edges with 4 Ca, and corners with 2 Ca, 4 Ru and 2 Os (Os–O–Os 147°).", "It has no gap, as the valence and conduction bands overlap, by at least 0.40 eV.", "With spin–orbit coupling it has no gap, as the valence and conduction bands, of both spins together, overlap by at least 0.35 eV. Without it there is none, as they overlap by at least 0.40 eV. The two overlaps come from different k-points, so a change in them needn't all be the coupling's."]}, "run_times": {"relaxation_and_ground_state": ["The learned potential PET-MAD, first guess at the structure, which DFT may not use (20 atoms): 12 s on 4 vCPUs (AMD EPYC).", "r²SCAN single point, 2 runs (20 atoms): 24 s (36 k-points, spin-polarised) and 24 s (108 k-points, light settings) on 4 vCPUs (Intel Xeon).", "r²SCAN single point, 37 runs (spin-polarised): from 8 s (20 atoms, 120 k-points, light settings) to 6.1 min (40 atoms, 256 k-points) on 16 vCPUs, summing to 31 min.", "r²SCAN relaxation, 5 runs (spin-polarised): from 49 s (40 atoms, 45 k-points, 5 steps) to 3.2 min (40 atoms, 105 k-points, 5 steps) on 16 vCPUs, summing to 8.3 min.", "r²SCAN single point with band energies, 4 runs (20 atoms, 512 k-points, spin-polarised): from 30 s (bands at 61 k-points) to 73 s (bands at 280 k-points) on 16 vCPUs, summing to 3.3 min.", "r²SCAN single point with density of states (20 atoms, 90 k-points, 720-point k-mesh for the density of states, spin-polarised): 29 s on 16 vCPUs (Intel Xeon).", "r²SCAN+SOC single point with density of states (20 atoms, 90 k-points, 720-point k-mesh for the density of states): 4.0 min on 16 vCPUs (Intel Xeon).", "r²SCAN+SOC single point with band energies (20 atoms, 90 k-points, bands at 20 k-points): 60 s on 16 vCPUs (Intel Xeon).", "Together these used 13 vCPU-hours."]}}